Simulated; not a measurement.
{"formula": "Zr2Cr4Ge3C3", "space_group": "C2/c", "property": "plasma frequency and Fermi velocity", "method": {"name": "r²SCAN", "program": "The DFT code and BoltzTraP2 26.3.1", "known_error": "In our tests on 28 metals, its plasma frequencies missed the measured ones by 13% in the median and were mostly too high, most of all in the magnets Fe and FeSn, at 1.7 and 2.6 times the measured."}, "notes": ["BoltzTraP2 interpolated the bands from 1469 irreducible k-points. The sums over the Fermi surface are at 300 K, without spin–orbit coupling. The plasma frequency is Drude's, unscreened. All electrons are taken to have one mean free path λ, which isn't calculated. Correlations that make electrons heavier are left out.", "These are the figures of the magnetic order that is given, and can change much with that order.", "The remaining notes are on the crystal's structure and ground state.", "r²SCAN puts the magnetic metals Cr, Fe and Co too low in energy beside many of their compounds, so one that has been made can seem unstable, most of all where that element is among its competing phases.", "r²SCAN can give a metal moments that are too large, or that the real one lacks, and can choose the wrong order."], "values": {"plasma_frequency_eV": 2.15, "rms_fermi_velocity_1e5_m_per_s": 2.19, "resistivity_times_mean_free_path_1e-16_ohm_m2": 25.2, "lowest_plasma_frequency_eV": 1.69, "highest_plasma_frequency_eV": 2.43, "resistivity_times_mean_free_path_along_best_axis_1e-16_ohm_m2": 20.9, "resistivity_times_mean_free_path_along_worst_axis_1e-16_ohm_m2": 36.3}, "structure": {"cell": {"a": 9.239, "b": 5.328, "c": 12.946, "beta": 103.74}, "sites": [["Zr", "8f", 0.045, 0.0812, 0.8908], ["Cr", "8f", 0.1102, 0.4124, 0.0807], ["Cr", "8f", 0.2252, 0.4188, 0.4193], ["Ge", "4e", 0, 0.4964, 0.25], ["Ge", "8f", 0.2098, 0.1252, 0.25], ["C", "4c", 0.25, 0.25, 0], ["C", "8f", 0.0864, 0.2588, 0.5]], "relaxed_in": "r²SCAN", "starting_structure": "a calculated one from the Open Quantum Materials Database"}, "ground_state": {"method": "r²SCAN", "program": "dft", "energy_above_hull_meV_per_atom": 10, "magnetic_order": "antiferromagnetic"}, "notes_on_the_results": {"notes": ["The plasma frequency is 2.43 eV at 4° from a, 2.27 along b and 1.69 at 4° from the normal to the ab plane, with a root mean square of 2.15. On their own k-mesh, these sums have 0.47 states per eV and atom at the Fermi level.", "The resistivity times λ is 20.9 × 10⁻¹⁶ Ω m² along a, 22.9 along b and 36.3 normal to the ab plane, with a harmonic mean of 25.2."]}, "run_times": {"this_property": ["r²SCAN single point with band energies, 10 runs (24 atoms, 288 k-points, spin-polarised): from 82 s (bands at 69 k-points) to 6.7 min (bands at 490 k-points) on 16 vCPUs, summing to 33 min.", "BoltzTraP2, band interpolation and Boltzmann transport, 4 runs (24 atoms, 14 bands): from 5 s (69 irreducible k-points) to 17 s (1,469 irreducible k-points) on 4 vCPUs (AMD EPYC), summing to 33 s.", "Together these used 8.8 vCPU-hours."]}}